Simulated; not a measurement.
{"fragment": "Al(CH3)F2", "formula": "AlCH3F2", "face": "CoAl(110)", "about": "Part of a network of reactions for the thermal atomic layer deposition of CoAl on itself. The slab was cut from the crystal at rev-vdW-DF2's lattice (a = 2.839 Å), and is 6.2 Å thick, with its lowest 50% of atoms held and Al and Co outermost. It's the face that NiAl and RhAl have lowest in rev-vdW-DF2, and its surface energy is 5% above that of CoAl's own lowest, (210), at the middle of the film's range of chemical potentials. In rev-vdW-DF2's tests of this slab with Cl, CO and an adatom, a finer k-mesh than the energies' moved an energy of adsorption by up to 0.02 eV (0.8%), a wider cell (where the site was the same) by 0.006 eV (0.3%), and more held layers by 0.04 eV (1.9%), where the percentages are of those energies' mean size. The clean slab has no moment in rev-vdW-DF2, but r²SCAN+rVV10 has a magnetic state that is 41 meV an atom lower, which isn't used.", "method": "Plane-wave PAW DFT. rev-vdW-DF2 made the structures and vibrations, from starts that learned potentials proposed, and r²SCAN+rVV10, optB88-vdW and RPBE are single points on those structures. optB88-vdW is close kin to rev-vdW-DF2, so their agreement shows little, and RPBE has no dispersion, so it binds large fragments too weakly. A star marks what is adsorbed. Each fragment is alone in its cell on a clean face, where a film that grows is crowded and rough. Energies are electronic, with no zero-point energy unless they say so. The slab is Al32Co32, with its lowest 32 atoms held, in a cell of 0.91 nm² by 25 Å, with a dipole correction. Its k-mesh is 2×2 shifted for structures and 3×3 shifted for energies, which are extrapolated from a Gaussian smearing of 0.2 eV. Each energy had a search for lower electronic states. rev-vdW-DF2's also tested for a magnet, and the other methods have spin only where it found one. Free molecules and solids were relaxed in rev-vdW-DF2 too, in cells and meshes of their own, and each method has one cutoff for them and the slab. Atoms count as bonded within 1.22 times the sum of their covalent radii plus 0.1 Å, and hollows of different stacking aren't told apart. Wavenumbers are with the slab held still, so by the reduced mass the stretch of a bond to one of its atoms is too low, by up to about half where that atom is much the lighter.", "search": "The learned potential PET-MAD relaxed 112 starts, which were made by docking it at random sites. It then tried 64 changes to the lowest. Another learned potential relaxed 144 more starts. DFT relaxed 4 of the proposed structures.", "known_errors": ["Against 9 binding energies of H, O and small molecules on Ru, Rh and Ir, derived from measurements, the mean absolute error was 0.33 eV (29% of the mean size) in rev-vdW-DF2, 0.49 (43%) in r²SCAN+rVV10, 0.33 (29%) in optB88-vdW and 0.29 (25%) in RPBE. In rev-vdW-DF2, all of them were too strong. RPBE's error is mostly that of NH₃ and two alkanes, which it binds too weakly or not at all. In rev-vdW-DF2, 7 differences between them of over 0.2 eV (0.61 on average) were 25% off, and 100% had the right sign. So rev-vdW-DF2 missed our pass mark (0.2 eV and 25%, with differences under 50% off and 85% right in sign). Trends between faces are barely tested. No measured case had a halogen, a precursor or a large ligand, or was on Mo or a compound.", "In all 26 whole reactions that were checked against tabulated enthalpies (of metal halides, carbonyls and RuO₄), all four methods put the way from the gaseous precursor to the film too far uphill, by a mean 1.6 to 1.9 eV a molecule (47% to 57% of the mean size). Their spread doesn't show this error, and how it's shared among the steps is unknown.", "A random 75 early fragments were searched again, about three times as hard and from another seed. In rev-vdW-DF2 that found a state over 0.1 eV lower (3% of a mean formation energy) in 6 of them, by at most 0.8 eV. The larger ones among them had had about 50 to 65 starts on PET-MAD, where later ones have 112."], "first_starts_that_became_something_else_on_PET-MAD": {"AlF2* + CH3*": 10}, "adsorption_energy_eV": {"reaction": "Al(CH3)F2(g) → Al(CH3)F2*", "rev-vdW-DF2": -1.67, "r²SCAN+rVV10": -1.86, "optB88-vdW": -1.74, "RPBE": -0.95, "range": "0.91 eV, 59% of their mean size (0.19 eV without RPBE)", "signs": "agree"}, "formation_energy_eV": {"reaction": "Al(solid) + CH4(g) + 2 HF(g) → Al(CH3)F2* + 1.5 H2(g)", "rev-vdW-DF2": -3.73, "r²SCAN+rVV10": -3.89, "optB88-vdW": -4.09, "RPBE": -2.83, "range": "1.26 eV, 35% of their mean size (0.36 eV without RPBE)", "signs": "agree"}, "desorption": {"about": "Whole, by detailed balance with an ideal gas, assuming that every collision sticks with no barrier, on 15 sites a nm². It may react sooner. The adsorbate's atoms vibrate harmonically on a rigid slab, with imaginary modes and those under 50 cm⁻¹ raised to that, which understates the entropy of what is loosely bound.", "°C": [200, 300, 400], "rev-vdW-DF2_zero_point_change_on_adsorbing_eV": 0.01, "free_energy_of_adsorption_at_10_Pa_eV": {"rev-vdW-DF2": [-0.33, -0.06, 0.2], "r²SCAN+rVV10": [-0.52, -0.25, 0.01], "optB88-vdW": [-0.4, -0.14, 0.13], "RPBE": [0.39, 0.66, 0.92]}, "log10_rate_constant_per_s": {"rev-vdW-DF2": [0.4, 3.4, 5.4], "r²SCAN+rVV10": [-1.6, 1.7, 4.0], "optB88-vdW": [-0.4, 2.7, 4.9], "RPBE": [8.1, 9.7, 10.8], "range": [9.7, 8.0, 6.8], "range_without_RPBE": [2.0, 1.7, 1.4]}}, "in_rev-vdW-DF2": {"bonded": "Al to 2 Al and 1 Co; F to 1 Al (×2)", "bonds_to_the_slab_Å": {"Al1–Co(s)": [2.39], "Al1–Al(s)": [2.84, 2.84], "F6–Al(s)": [1.92], "F7–Al(s)": [1.92]}, "own_bonds_Å": {"Al1–C2": 1.95, "C2–H3": 1.1, "C2–H4": 1.1, "C2–H5": 1.1, "Al1–F6": 1.83, "Al1–F7": 1.83}, "bader_charge_e": -0.36, "bader_charges_e": {"Al1": 2.24, "C2": -0.72, "H3": 0.0, "H4": 0.0, "H5": 0.01, "F6": -0.95, "F7": -0.95}, "work_function_eV": {"clean": 5.0, "with_it": 5.09}, "d_band_centre_of_the_bonded_atoms_when_clean_eV": -0.72, "largest_move_of_a_slab_atom_Å": 0.2, "wavenumbers_cm-1": "70 82 98 112 129 167 213 233 281 347 462 475 651 659 666 1180 1397 1400 2931 3009 3010", "poses_and_their_eV_above_it_on_the_structures_mesh": [["Al to 2 Al and 1 Co; F to 1 Al (×2)", 0.0], ["Al to 2 Al and 1 Co; F to 1 Al (×2)", 0.03], ["Al to 2 Al and 2 Co; F to 1 Al; F to 1 Co", 0.2]], "structure_Å": "Al1 0.00 0.00 2.11; C2 -0.87 0.62 3.74; H3 -0.89 1.72 3.79; H4 -1.92 0.27 3.79; H5 -0.35 0.25 4.63; F6 1.80 0.35 2.10; F7 0.27 -1.81 2.10; Al(s) 0.41 -2.06 0.20; Al(s) 2.07 0.30 0.20; Co(s) -0.41 0.29 -0.22"}, "doubts": ["Some of these results are doubtful; see the notes after them."], "notes_on_the_results": {"doubts": ["In DFT 1 of its 4 starts didn't stay whole, and the lowest of those became AlF2* + CH3*, so this minimum may be a high and short-lived one, whose energy is no guide to how strongly the face binds it."]}, "run_times": ["a search for a fragment's poses with the learned potential PET-MAD (71 atoms): 391 s on 16 vCPUs (AMD EPYC).", "relaxations with a learned potential, and not DFT (71 atoms): 21 s on one shared H100.", "rev-vdW-DF2 relaxation of a slab, 5 runs (64 to 71 atoms): 17 to 503 s each on 16 vCPUs (AMD EPYC, Intel Xeon).", "rev-vdW-DF2 single point on a slab, with a search for lower electronic states, 3 runs (64 to 71 atoms): 11 to 271 s each on 16 vCPUs (AMD EPYC).", "r²SCAN+rVV10 single point on a slab, with a search for lower electronic states, 2 runs (64 to 71 atoms): 66 to 170 s each on 16 vCPUs (AMD EPYC, Intel Xeon).", "optB88-vdW single point on a slab, with a search for lower electronic states, 2 runs (64 to 71 atoms): 23 to 123 s each on 16 vCPUs (AMD EPYC, Intel Xeon).", "RPBE single point on a slab, with a search for lower electronic states, 2 runs (64 to 71 atoms): 17 to 18 s each on 16 vCPUs (AMD EPYC).", "rev-vdW-DF2 force constants of an adsorbate by finite differences in the DFT code, 2 runs (71 atoms): 155 to 235 s each on 16 vCPUs (AMD EPYC)."]}